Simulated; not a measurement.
{"material": "Fm-3m ZrO₂(110), distorted by relaxation, on P4₂/mnm RuO₂(100)", "what": "A dielectric film's permittivity, and the inverse capacitance of its ideal interface, calculated in r²SCAN+rVV10", "check_against_measurements": "The interface capacitance from this method failed its check against measurements, so it is only an ideal, abrupt interface's and shouldn't be taken for a real device's. On six measured capacitors it did worse than guessing, being about 60 m²/F too low for two of amorphous Al₂O₃, for which sapphire stood in, and from 7 too low to 9 too high for the others. The permittivities were far better than guessing, but also missed the bars that were set beforehand: the static one through a few crystals with soft modes, and the electronic one narrowly.", "cell": {"method": "Both lattices are from r²SCAN+rVV10 in VASP, and the electrode is strained to fit the film. This is the pair's smallest fit, whose faces needn't be those that would grow. The learned potential PET-MAD, with D3's dispersion, relaxed 32 placings and chose the endings and how the two lie. r²SCAN+rVV10 in our DFT code then relaxed the stack to 0.01 eV/Å, within any symmetry that it nearly had, and with the electrode's last 3 Å held where that potential left it. The DFT runs have no spin. It wasn't searched for unstable modes, and nothing tests whether the two would react.", "film": {"bulk_lattice_lengths_A": [5.081, 5.081, 5.081], "atoms": 108, "thickness_between_outer_atoms_A": 21.4, "plane_at_the_interface_before_relaxing": "3 Zr and 6 O"}, "electrode": {"bulk_lattice_lengths_A": [4.469, 4.469, 3.11], "atoms": 72, "thickness_between_outer_atoms_A": 13.3, "plane_at_the_interface_before_relaxing": "4 O", "strain_in_the_plane": "+0.0% and −1.5%"}, "shortest_distance_across": "1.86 Å, from the electrode's Ru to the film's O"}, "warnings": ["Some of these results are doubtful; see the notes after them."], "definitions": "The permittivity is along the film's normal. For a film of thickness t, 1/C per area is t/(ε ε₀) plus this one interface's inverse capacitance, and a capacitor's other interface adds its own. t counts from where the film would begin if all its atoms had the density of its middle, and each Å by which that plane is moved into the film adds 11.29/ε m²/F. A negative value only means that the film acts thinner than t. The added oxide thickness is the same quantity in Å of SiO₂. The electrode's imperfect screening is included. A small part of that, the Fermi level's rise within its bands, was worked out from its levels outside the program. Here t counts from 0.88 Å above the electrode's highest atom. Our DFT code's own output counts t from the input's dielectric_boundary, midway between the two sides, and lacks that small part, so it prints another value.", "with_relaxed_ions": {"method": "r²SCAN+rVV10, on 4×3 k-points with 0.15 eV of Gaussian smearing. A charged sheet over the film draws in 3×10¹² electrons per cm², and the values come from a straight line through the potential's change in the film. The ions relax in its field, at 0 K, with the film free along its normal and in shear but clamped in its plane. Constant forces cancel those that the first relaxation left.", "program": "Our DFT code (PAW, 500 eV)", "known_error": "The permittivity was a median of 4% from measurements at room temperature, on 39 crystals, but four of the five measured above 30 came out 18 to 110% too high. The inverse capacitance failed its check, and in trials on about 40 stacks a thicker film, a tighter relaxation or an electrode's finer k-mesh moved it by up to 0.8 m²/F, but for one that then fell into another structure.", "warnings": ["Some of these results are doubtful; see the notes after them."], "why_null": "The film is too thin or uneven for one permittivity, which varies by 16% in its middle.", "errors_from_the_lines_bend_and_any_leak_alone": {"permittivity": 7.0, "inverse_capacitance_m2_per_F": 0.4}, "static_permittivity": null, "inverse_interface_capacitance_m2_per_F": 2.0, "added_oxide_thickness_A": 0.7, "notes_on_the_results": {"warnings": ["The gate stack's results may be inaccurate because the permittivity varies by 16.1% near the middle of the film. Use a thicker film of one material.", "So high a permittivity rests on a soft mode, and is very sensitive to the lattice and the temperature."]}}, "with_frozen_ions": {"method": "r²SCAN+rVV10, on 4×3 k-points with 0.15 eV of Gaussian smearing. A charged sheet over the film draws in 3×10¹² electrons per cm², and the values come from a straight line through the potential's change in the film. The ions are frozen.", "program": "Our DFT code (PAW, 500 eV)", "known_error": "The permittivity was 5% too high on average, against 36 measured crystals. This inverse capacitance wasn't compared with measurements. A k-mesh twice as fine moved it by up to 0.3 m²/F on ten electrodes. VASP repeated it within 0.5 on five of the six stacks that had a value in both codes.", "warnings": ["Some of these results are doubtful; see the notes after them."], "errors_from_the_lines_bend_and_any_leak_alone": {"permittivity": 0.07, "inverse_capacitance_m2_per_F": 0.3}, "electronic_permittivity": 5.25, "inverse_interface_capacitance_m2_per_F": 3.7, "added_oxide_thickness_A": 1.3, "notes_on_the_results": {"warnings": ["The gate stack's results may be inaccurate because the permittivity varies by 1.3% near the middle of the film. Use a thicker film of one material."]}}, "bulk_crystal": {"method": "The dielectric response of the film's bulk crystal in r²SCAN+rVV10, along the film's normal, at 0 K and in a fixed cell", "program": "our DFT code", "known_error": "Against measurements, the electronic value was 5% too high on average (41 crystals). The static one was a median of 5% off (43), but up to 60% too high where a mode is soft, and over three times too high in rutile.", "pressure_at_this_lattice_GPa": -0.4, "static_permittivity": 37.8, "electronic_permittivity": 5.33}, "structure": {"about": "As relaxed above. The first 108 atoms are the film's.", "cell_in_the_plane_A": [[3.593, 5.081], [-7.185, 5.081]], "symbols": "Zr O O Zr O O Zr O O Zr O O Zr O O Zr O O Zr O O Zr O O Zr O O Zr O O Zr O O Zr O O Zr O O Zr O O Zr O O Zr O O Zr O O Zr O O Zr O O Zr O O Zr O O Zr O O Zr O O Zr O O Zr O O Zr O O Zr O O Zr O O Zr O O Zr O O Zr O O Zr O O Zr O O Zr O O Zr O O Zr O O O Ru O O Ru O O Ru O O Ru O O Ru O O Ru O O Ru O O Ru O O Ru O O Ru O O Ru O O Ru O O Ru O O Ru O O Ru O O Ru O O Ru O O Ru O O Ru O O Ru O O Ru O O Ru O O Ru O O Ru O", "positions_A": "-1.80 7.02 40.70; -3.59 8.31 40.97; -3.60 5.88 41.02; -3.60 4.52 39.40; -1.80 5.70 39.15; -5.39 3.19 39.13; -1.80 7.42 37.16; -3.60 8.96 37.34; -3.60 6.43 37.23; -3.60 4.95 35.58; -1.80 6.00 35.47; -5.41 3.48 35.48; -1.81 7.53 33.66; -3.66 9.04 33.68; -3.59 6.49 33.66; -3.60 5.00 31.96; -1.82 6.09 31.77; -5.42 3.54 31.94; -1.77 7.60 30.08; -3.42 9.08 30.03; -3.63 6.53 29.92; -3.63 5.09 28.36; -1.70 6.16 28.30; -5.28 3.65 28.20; -1.78 7.40 26.57; -3.56 8.75 26.39; -3.56 6.15 26.59; -3.56 5.04 24.61; -1.91 6.53 24.67; -5.54 4.18 24.37; -1.90 7.82 22.89; -3.94 8.96 22.70; -3.42 6.36 22.47; -3.73 5.02 20.94; -0.21 6.79 19.74; -5.42 4.02 21.36; -5.39 7.01 40.70; -0.01 3.23 40.97; -0.01 0.80 41.02; -3.60 9.60 39.40; -5.40 5.70 39.15; 1.79 3.18 39.13; 1.79 2.35 37.16; 0.00 3.88 37.36; -0.01 1.35 37.20; -0.01 -0.13 35.55; -5.38 6.00 35.46; 1.78 3.47 35.48; 1.80 2.49 33.60; 0.03 3.96 33.66; 0.03 1.42 33.65; 0.01 -0.05 31.86; -5.36 6.10 31.84; 1.79 3.55 31.78; 1.72 2.47 30.02; -0.07 3.95 29.97; -0.06 1.44 30.15; 0.04 -0.15 28.14; -5.53 6.23 28.22; 1.93 3.67 28.30; 1.76 2.48 26.43; -0.07 3.51 26.88; 0.03 1.17 26.14; 3.30 4.99 24.57; -4.85 6.68 24.58; 1.52 3.97 24.83; -5.32 7.47 22.75; 0.21 3.78 22.50; 0.16 1.30 23.05; -7.09 5.29 21.05; -5.47 6.56 20.87; -3.87 8.98 19.68; -1.80 1.93 40.70; -3.60 3.23 40.97; 0.00 5.88 41.03; 0.00 4.52 39.41; 1.79 5.70 39.15; -1.80 3.19 39.12; -1.80 2.35 37.15; -3.60 3.87 37.35; 0.00 6.44 37.19; 0.00 4.93 35.55; 1.79 6.01 35.42; -1.77 3.48 35.48; -1.79 2.43 33.61; -3.56 3.94 33.71; -0.04 6.49 33.63; -0.01 5.02 31.86; -1.81 0.98 31.95; -1.77 3.54 31.86; -1.81 2.55 29.99; -3.68 3.96 30.19; 0.08 6.49 30.06; 0.15 5.06 28.21; 1.91 6.20 28.13; -2.20 3.57 28.20; -1.82 2.52 26.35; -3.67 3.57 26.05; 0.00 6.14 26.37; -0.08 5.31 24.32; -1.98 1.44 24.38; -1.54 3.91 24.63; -1.62 2.70 22.65; -3.46 3.69 22.91; -0.61 6.24 22.56; 0.00 5.16 20.79; 1.77 6.06 21.53; -1.85 4.13 20.90; -3.51 9.01 6.00; -5.73 4.87 6.92; -2.25 8.13 7.78; -6.76 5.60 8.32; 2.41 4.83 9.19; -4.59 4.07 10.05; -3.69 9.15 10.59; -5.68 4.83 11.46; -2.26 8.14 12.32; 0.41 0.53 12.84; 2.38 4.85 13.68; -4.59 4.06 14.58; -3.72 9.16 15.08; -5.72 4.82 15.95; -2.29 8.14 16.87; -6.76 5.58 17.40; 2.46 4.78 18.27; -4.49 4.17 19.06; 0.09 6.47 6.00; -2.14 2.33 6.92; 1.34 5.59 7.78; -3.17 3.06 8.32; -1.18 7.37 9.18; -1.00 1.53 10.04; -0.11 6.62 10.59; -2.10 2.30 11.44; 1.31 5.60 12.29; -3.16 3.06 12.86; -1.18 7.37 13.71; -1.01 1.53 14.56; -0.08 6.60 15.11; -2.06 2.26 15.99; 1.36 5.59 16.89; -3.19 3.06 17.37; -1.19 7.40 18.29; -0.66 1.37 19.28; -5.30 6.47 6.00; -3.94 7.41 6.92; -4.05 5.59 7.78; -4.97 8.14 8.32; 0.62 2.29 9.19; -2.80 6.61 10.05; -5.49 6.61 10.59; -3.88 7.37 11.46; -4.06 5.59 12.32; 2.21 3.06 12.84; 0.60 2.30 13.70; -2.79 6.61 14.57; -5.50 6.61 15.09; -3.88 7.40 15.94; -4.10 5.62 16.74; 2.21 3.04 17.36; 0.60 2.33 18.22; -2.77 6.32 19.29; -1.71 3.93 6.00; -0.35 4.87 6.92; -0.46 3.05 7.78; -1.38 5.60 8.32; -2.98 4.83 9.18; 0.79 4.07 10.04; -1.91 4.07 10.59; -0.30 4.84 11.44; -0.48 3.06 12.29; -1.37 5.59 12.86; -2.97 4.82 13.73; 0.79 4.07 14.57; -1.88 4.07 15.14; -0.25 4.84 16.01; -0.48 3.05 16.86; -1.33 5.66 17.38; -3.04 4.91 18.03; 0.73 4.09 19.19"}, "notes_on_the_results": {"warnings": ["In the film's middle, bonds have changed by 0.13 Å rms and the spacing by +1.1%. So it is no longer quite the named crystal.", "At the interface, 1 O of the film's atoms lost at least half of their bonds within it."]}, "run_times": ["structure search with the learned potential PET-MAD and D3 (180 atoms): 470 s on 16 vCPUs (Intel Xeon).", "r²SCAN+rVV10 relaxation of the stack in our DFT code (180 atoms): 496 s on 32 vCPUs (AMD EPYC).", "r²SCAN+rVV10 gating of the stack with frozen ions in our DFT code (180 atoms): 534 s on 32 vCPUs (AMD EPYC).", "r²SCAN+rVV10 gating of the stack with relaxed ions in our DFT code (180 atoms): 1,759 s on 60 vCPUs (AMD EPYC).", "r²SCAN+rVV10 dielectric response of the bulk crystal in our DFT code (3 atoms): 14 s on 16 vCPUs (AMD EPYC)."]}